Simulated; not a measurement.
{"formula": "Ba4TiP4", "space_group": "P-43n", "property": "large polarons", "method": {"name": "r²SCAN+rVV10, by Fröhlich's model and Feynman's solution of it, from the band masses, the Born charges and the vibrations at Γ, with the response to a field in r²SCAN", "program": "dft", "known_error": "In our tests on six simple semiconductors and halides, the electrons' coupling lay within 20% of the value that follows from measurements in five (listed by Devreese, arXiv:cond-mat/0004497) and was half of it in CuCl (whose measured phonon we took from memory), and holes, edges of d or f bands and compounds of Pb, Bi or Po weren't tested."}, "notes": ["Masses are in electron masses, at the polar phonons' energy from each band edge, and α is the Fröhlich coupling. The model leaves out short-range forces, which can trap a carrier whatever its α.", "The remaining notes are on the crystal's structure and ground state.", "The gap in r²SCAN+rVV10 is typically 20 to 30% too narrow, by our tests."], "caution": "Some of these results are doubtful; see the notes after them.", "values": {"electron_frohlich_coupling": 1.6, "electron_polaron_binding_meV": 48, "electron_polaron_mass_m_e": 1.3, "hole_frohlich_coupling": 1.83, "hole_polaron_binding_meV": 55, "hole_polaron_mass_m_e": 1.9, "mean_longitudinal_polar_phonon_meV": 29}, "structure": {"cell": {"a": 13.169}, "sites": [["Ba", "8e", 0.1493, 0.1493, 0.1493], ["Ba", "24i", 0.0911, 0.3508, 0.8634], ["Ti", "2a", 0, 0, 0], ["Ti", "6c", 0.25, 0.5, 0], ["P", "8e", 0.3952, 0.3952, 0.3952], ["P", "24i", 0.1039, 0.3501, 0.6109]], "relaxed_in": "r²SCAN+rVV10", "starting_structure": "a measured one from the Crystallography Open Database"}, "ground_state": {"method": "r²SCAN+rVV10", "program": "dft", "energy_above_hull_meV_per_atom": 0, "magnetic_order": "none"}, "notes_on_the_results": {"notes": ["ε∞ is 7.78 and ε₀ is 18.1, and 1/ε∞ − 1/ε₀, as a mean over directions, is 0.0733. The longitudinal polar modes that screen most lie between 23 and 49 meV.", "Electrons, at Γ: the conductivity mass is 0.98, and α uses ⟨√m⟩² = 0.98, over 2 bands. Summed over the polar modes, α is 1.60, and with a mean phonon of 29 meV the length √(ħ/2mω) is 11.5 Å. The polaron is bound by 47.6 meV, and its mass is 1.3. The bands' mixing, which is left out, would make the polaron heavier.", "Holes, at Γ: the conductivity mass is 1.3, and α uses ⟨√m⟩² = 1.3, over 3 bands. Summed over the polar modes, α is 1.83, and with a mean phonon of 29 meV the length √(ħ/2mω) is 10.1 Å. The polaron is bound by 54.8 meV, and its mass is 1.9. The bands' mixing, which is left out, would make the polaron heavier. By direction and band, the masses run from about 0.81 to 4.0 or more, so one mass stands for them only roughly.", "With so narrow a calculated gap, ε∞ and a light band's mass can be far off, and the polarons' values with them."]}, "run_times": {"this_property": ["r²SCAN+rVV10 finite-difference Γ-point phonons with their ground state (72 atoms, 3×3×3 k-mesh): 43 min on 16 vCPUs (Intel Xeon).", "r²SCAN DFPT permittivity and Born charges with their ground state (72 atoms, 3×3×3 k-mesh, further k-points of its own for the field's response): 2.8 min on 16 vCPUs (Intel Xeon).", "r²SCAN+rVV10 single point with band energies (72 atoms, 4 k-points, bands at 49 k-points): 10 min on 16 vCPUs (Intel Xeon).", "Together these used 15 vCPU-hours."]}}